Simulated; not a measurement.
{"series": "Interstitial H at the dislocations of BAs", "what_changes": "the dislocation", "about": "These values are gathered from the members' own records, and the series may have further members that aren't given here. A pair of members is compared in the methods that have both. The methods disagree on it if two put it in opposite orders, each by more than any stated margin, and it's otherwise too close to tell if one is within that margin. Signs are counted likewise. A percentage is null where the mean size is within the margin. Agreement between methods doesn't show that they're right.", "quantities": [{"quantity": "the binding energy at the best place found, with the Fermi level at mid-gap unless a note says otherwise, in eV (positive for attraction)", "methods_and_checks": ["Plane-wave PAW DFT, on periodic arrays of dislocations 1 to 4 nm apart. r²SCAN relaxed the structures, and the other methods are single points. This kind of calculation missed its small check against measurements. In Si, r²SCAN binds neutral O 44% and neutral B 90% more strongly than measured, and neutral Au 53% more weakly, though measurements average over sites. A weaker check of sites, mostly against images of nitride alloys, passed with 9 of 10: in eight cases in GaN, AlN and diamond (four from one experiment) r²SCAN puts the solute on the observed side of the core, as its size alone would, and in GaN it picks the dislocation that gathers more Al, but not the one that gathers more Mg. Binding energies in other hosts, and the charge levels, are unchecked."], "members": [{"member": "90° Shockley partial (As core; double period)", "note": "Its charge is −1 at the core and +1 in the perfect crystal. Its Fermi level is 15% of the way up the gap. Its record lists doubts."}, {"member": "90° Shockley partial (B core; double period)", "note": "Its charge is +1 at the core and 0 in the perfect crystal. In r²SCAN the clean cell would itself take up charge at that Fermi level, so the neutral line isn't the true reference there. Its record lists other doubts.", "r²SCAN": 1.81, "HSE06": 1.93, "dielectric-dependent r²SCAN hybrid": 1.88}, {"member": "30° Shockley partial (As core)", "note": "Its charge is −1 at the core and 0 in the perfect crystal. In r²SCAN the clean cell would itself take up charge at that Fermi level, so the neutral line isn't the true reference there. Its record lists other doubts.", "r²SCAN": 1.99, "HSE06": 1.95, "dielectric-dependent r²SCAN hybrid": 2.0}, {"member": "30° Shockley partial (B core)", "note": "Its charge is +1 at the core and 0 in the perfect crystal. In r²SCAN the clean cell would itself take up charge at that Fermi level, so the neutral line isn't the true reference there. Its record lists other doubts.", "r²SCAN": 1.88, "HSE06": 1.97, "dielectric-dependent r²SCAN hybrid": 1.94}]}]}